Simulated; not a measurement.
{"formula": "Y4ScS7", "space_group": "Cm", "property": "optical response and colour of a metal", "method": {"name": "r²SCAN", "program": "dft", "known_error": "In our tests on 21 metals, its reflectance near 633 nm missed the measured one by 4 percentage points in the median, but by 19 to 28 in copper, TiN and AuAl₂, and in an earlier test by 38 in VN."}, "notes": ["The spectrum is that of independent particles, without local fields or spin–orbit coupling. The free electrons' damping isn't calculated, but taken as 0.1 eV. The transitions between bands are smeared by 0.1 eV, and their lifetimes, which would smooth peaks and dips, are left out.", "A reflectance is a flat surface's at normal incidence, and the colour is that of its mirror reflection in daylight. They and ε are means over polarisations. The film is free-standing and has that mean ε, and the sunlight is AM1.5G. The sphere is far smaller than the wavelength, and a value for a range is a mean over photon energy. The dip is the lowest clear local minimum from 390 to 750 nm, and its place is only rough.", "The lowest plasmon is taken as the first energy at which ε₁ rises through zero with an ε₂ under 2, or under 5 if that zero is sharp. The strongest peak of energy loss can lie far higher."], "structure": {"cell": {"a": 12.637, "b": 3.774, "c": 11.493, "beta": 104.86}, "sites": [["Y", "2a", 0, 0, 0], ["Y", "2a", 0.113, 0, 0.4312], ["Y", "2a", 0.3025, 0, 0.1943], ["Y", "2a", 0.6985, 0, 0.8061], ["Sc", "2a", 0.8904, 0, 0.5804], ["S", "2a", 0.0372, 0, 0.7807], ["S", "2a", 0.2697, 0, 0.6483], ["S", "2a", 0.3393, 0, 0.9496], ["S", "2a", 0.4977, 0, 0.5102], ["S", "2a", 0.66, 0, 0.0546], ["S", "2a", 0.7462, 0, 0.3635], ["S", "2a", 0.9624, 0, 0.2188]], "relaxed_in": "r²SCAN", "starting_structure": "a calculated one from the Alexandria database"}, "values": {"unscreened_plasma_energy_of_free_electrons_eV": 2.08, "least_unscreened_plasma_energy_over_polarisations_eV": 0.81, "polarisation_of_plasmon_and_onset": "in the direction in which the crystal conducts best", "lowest_plasmon_eV": 1.21, "interband_onset_eV": 0.93, "width_of_clear_window_above_plasmon_eV": 0.0, "reflectance_percent": {"450 nm": 21, "550 nm": 17, "633 nm": 14, "650 nm": 14}, "permittivity_at_633_nm": {"ε1": 4.6, "ε2": 0.91}, "dip_in_reflectance": {"wavelength_nm": 650, "reflectance_percent": 14}, "interband_ε2": {"0.5 eV": 2.4, "0.75 eV": 3.6, "1 eV": 4.7, "1.25 eV": 3.7, "1.5 eV": 2.2, "2 eV": 0.75, "3 eV": 0.59, "5 eV": 7.9}, "colour_CIELAB": {"L*": 48, "a*": -1, "b*": -9, "C*": 9}, "sunlight_absorbed_by_an_opaque_piece_percent": 77, "daylight_through_a_10_nm_film_percent": 88, "width_of_hyperbolic_range_eV": 0.64, "absorption_of_a_small_sphere_in_water_um2_per_um3": {"400 to 700 nm": 2.0, "700 to 1350 nm": 9.3}, "mean_interband_ε2_from_800_to_2500_nm": 3.4}, "ground_state": {"method": "r²SCAN", "program": "dft", "energy_above_hull_meV_per_atom": 9, "magnetic_order": "none"}, "notes_on_the_results": {"notes": ["The free electrons' plasma energy is 2.08 eV (3.2 along b, 1.5 at 6° from a and 0.8 nearly perpendicular to the ab plane). The plasmon is given for light polarised in the direction in which the crystal conducts best. With the transitions between bands, the lowest plasmon lies at 1.21 eV, where that polarisation's ε₁ rises through zero and ε₂, with the free electrons' part, is 1.6.", "Up to 8 eV, the mean ε₂ of the transitions between bands has local peaks of 4.9 at 1.0 eV and 8.6 at 5.4 eV. For light polarised in the direction in which the crystal conducts best, the ε₂ of the transitions between bands first reaches 1 at 0.93 eV. It is over 1 at the plasmon, so no clear window, in which it would stay under 1, opens there.", "At 633 nm, depending on the polarisation, the reflectance runs from 11 to 18%, a contrast of 7 points.", "Between 0.5 and 5 eV, a small sphere of it in water absorbs with its most prominent peak at 0.97 eV, where its cross-section for each volume is 19 μm² per μm³ and ε is −3.2 + 2.2i for the polarisation that absorbs most. By 5 eV that cross-section has risen further, to 29. The sphere's plasmon needs ε₁ near −3.5 and a small ε₂.", "From 0.38 eV to 1.02 eV the crystal is hyperbolic: ε₁ is negative for one polarisation and positive for another, and in both larger in size than ε₂. The loss matters least at 0.52 eV, where ε is −29 + 7.2i along b and 9.2 + 2.8i at 42° from c. Its lower end is set by the positive ε₁, and just beyond it ε is 4.6 + 5.2i at 30° from c. Its upper end is set by the positive ε₁, and just beyond it ε is 10 + 10i at 4° from a.", "The remaining notes are on the crystal's structure and ground state.", "The ground state's Fermi level lies about 1.1 eV above a gap of about 1.1 eV, with 1 electron between them for every 12 atoms."]}, "run_times": {"this_property": ["r²SCAN single point with independent-particle optics (12 atoms, 225 k-points, 150 bands, k·p interpolation between the k-points): 47 s on 16 vCPUs (AMD EPYC)."]}}